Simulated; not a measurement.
{"formula": "Ca3YCo8P8", "space_group": "P4/mmm", "property": "magnetic ground state among collinear orders", "method": {"name": "r²SCAN", "program": "dft", "known_error": "On metals of V to Ni other than oxides and halides in our tests, it told rightly whether a magnet has a net moment or is an antiferromagnet in 82 of 96, made strong magnets' net moments 14% too large on average, and gave moments to 13 of 22 that have no magnetic order. Its competing phases and elements may have used any of our builds. Put on one zero, their energies agreed within 0.13 meV per atom in nine of ten, but about one magnetic run in fifty ended in another state."}, "notes": ["The moments are spins alone, and a site's is that within a sphere whose radius is about 0.4 of its atom's shortest bond.", "A label such as Co1 counts that element's sites, in the structure's order.", "The polarisation is averaged over about 0.1 eV.", "Moments that are too large can reverse the polarisation's sign, as they do in iron.", "r²SCAN puts the magnetic metals Cr, Fe and Co too low in energy beside many of their compounds, so one that has been made can seem unstable, most of all where that element is among its competing phases.", "In our tests r²SCAN made most magnetic metals' net moments too large, a few by over half. A weak moment can be several times too large, and even a large one may not be real."], "caution": "Some of these results are doubtful; see the notes after them.", "structure": {"cell": {"a": 3.842, "c": 18.882}, "sites": [["Ca", "1a", 0, 0, 0], ["Ca", "2h", 0.5, 0.5, 0.2517], ["Y", "1b", 0, 0, 0.5], ["Co", "4i", 0, 0.5, 0.1259], ["Co", "4i", 0, 0.5, 0.377], ["P", "2g", 0, 0, 0.1847], ["P", "2g", 0, 0, 0.3172], ["P", "2h", 0.5, 0.5, 0.0674], ["P", "2h", 0.5, 0.5, 0.4354]], "relaxed_in": "r²SCAN", "starting_structure": "a guess, made by putting other elements into another crystal's structure, and relaxing or resizing it with learned potentials"}, "values": {"magnetic_order": "ferromagnetic", "kind_of_order_is_decided_in_this_method": false, "net_moment_μB_per_formula_unit": 5.9, "magnetisation_T": 0.25, "site_moments_μB": {"Co1": 0.73, "Co2": 0.81}, "spin_polarisation_at_fermi_level_percent": 14, "list_of_orders": [{"order": "parallel spins", "energy_meV_per_magnetic_atom": 0}, {"order": "spins opposed in none of the Co1–Co1 pairs at 2.72 Å, none of the Co2–Co2 pairs at 4.64 Å, none of the Co1–Co2 pairs at 4.74 Å and all of the Co1–Co1 pairs at 4.76 Å", "energy_meV_per_magnetic_atom": 0.4}, {"order": "spins opposed in none of the Co1–Co1 pairs at 2.72 Å, all of the Co2–Co2 pairs at 4.64 Å, none of the Co1–Co2 pairs at 4.74 Å and none of the Co1–Co1 pairs at 4.76 Å", "energy_meV_per_magnetic_atom": 1.6}, {"order": "spins opposed in all of the Co1–Co1 pairs at 2.72 Å, none of the Co2–Co2 pairs at 4.64 Å, all of the Co1–Co2 pairs at 4.74 Å and none of the Co1–Co1 pairs at 4.76 Å (0.3 μB on Co)", "energy_meV_per_magnetic_atom": 133}]}, "ground_state": {"method": "r²SCAN", "program": "dft", "energy_above_hull_meV_per_atom": 1}, "notes_on_the_results": {"notes": ["By their coarse meshes of k-points, the list's energies can be several meV off.", "The magnetic order is undecided, since the lowest states are too close to rank with confidence. One of them has opposed spins and no net moment, and the values are for another.", "This is the lowest state found from 59 collinear starts. The list's distances and energies, per Co, are from rougher runs with fewer k-points, on the structure relaxed from parallel spins. With the two compared states relaxed and with the full k-points, the best other state lies 0.8 meV per Co higher. The list leaves out further states, from +1.7 up."]}}